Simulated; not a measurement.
{"formula": "K3B6O10Cl", "space_group": "R3m", "property": "relaxed structure and ground state", "method": {"name": "MS2", "program": "VASP 6.6.1", "in_general": "The crystal is relaxed with density functional theory in VASP, a plane-wave PAW code, using MS2, a meta-GGA functional, with spin. DFT starts from a learned potential's guess (PET-MAD or PET-OMat) where that lies near the starting structure, and from the starting structure too where the guess goes far. A few collinear magnetic orders are tried wherever a moment survives, and the relaxation keeps the starting symmetry unless such an order lowers it. All this is at 0 K, for perfectly ordered crystals, without zero-point energy, spin–orbit coupling, a Hubbard U or long-range dispersion forces. VASP gives the energies, forces and stresses, and our own optimiser moves the atoms and the cell, with the stress corrected for the finite cutoff. In our tests, runs on one structure settled in states up to 0.17 eV per atom apart, and volumes were up to 8% too small."}, "values": {"volume_Å3_per_atom": 12.96, "density_g_per_cm3": 2.42, "formation_energy_eV_per_atom": -2.432, "band_gap_eV": 6.0, "least_direct_gap_eV": 6.0, "magnetic_order": "none"}, "structure": {"cell": {"a": 10.056, "c": 8.881}, "sites": [["K", "9b", 0.1537, 0.8463, 0], ["B", "9b", 0.1502, 0.8498, 0.5533], ["B", "9b", 0.246, 0.754, 0.3356], ["O", "3a", 0, 0, 0.661], ["O", "9b", 0.2226, 0.7774, 0.4923], ["O", "18c", 0.0994, 0.4316, 0.2568], ["Cl", "3a", 0, 0, 0.2071]], "relaxed_in": "MS2", "starting_structure": "a measured one from the Crystallography Open Database", "before_relaxation": {"space_group": "R3m", "cell": {"a": 10.062, "c": 8.836}, "sites": [["K", "9b", 0.1538, 0.8462, 0], ["B", "9b", 0.1508, 0.8492, 0.5546], ["B", "9b", 0.2459, 0.7541, 0.336], ["O", "3a", 0, 0, 0.6602], ["O", "9b", 0.2232, 0.7768, 0.4936], ["O", "18c", 0.0991, 0.4316, 0.2577], ["Cl", "3a", 0, 0, 0.2112]]}}, "measured": ["Measured at an unlisted temperature: a = 10.062 Å and c = 8.836 Å (Wu et al., Journal of the American Chemical Society, 2011; COD 4106144). The relaxed volume is 0.4% larger. In the measured cell, the relaxed fractional coordinates put every atom within 0.03 Å of its measured place."], "notes_on_the_results": {"notes": ["Relaxed K₃B₆O₁₀Cl: space group R3m, 20 atoms in the primitive cell, 12.96 Å³ per atom, 2.42 g/cm³", "Neighbours: K has 6 O (2 at 2.77, 2 at 2.78 and 2 at 2.85 Å) and 2 Cl at 3.25 and 3.32 Å. B1 has 3 O (2 at 1.36 and 1 at 1.37 Å). B2 has 4 O (1 at 1.45, 2 at 1.46 and 1 at 1.52 Å). O1 has 3 B at 1.52 Å. O2 and O3 have 2 B at 1.36 to 1.46 Å (124 to 130° apart) and 2 K at 2.77 to 2.85 Å. Cl has 6 K (3 at 3.25 and 3 at 3.32 Å). The shortest K–B distance is 3.13 Å.", "Formation energy: −2.432 eV per atom, from bcc K (space group Im-3m), α-rhombohedral B (space group R-3m), O₂ molecules and Cl₂ molecules.", "Magnetism: no moments survive from a start with parallel spins.", "Band gap (MS2): 6.00 eV, direct, at Γ."]}, "run_times": {"this_calculation": ["VASP, MS2 single point, 2 runs (20 atoms): 2.5 min (3×3×3 k-mesh, spin-polarised, light settings) and 4.9 min (100 k-points) on 4 vCPUs.", "The learned potential PET-OMat, finite-difference Hessian to precondition DFT's relaxation (20 atoms): 10 s on 4 vCPUs (Intel Xeon).", "VASP, MS2 relaxation (20 atoms, 3×3×3 k-mesh, 3 steps): 4.8 min on 4 vCPUs (Intel Xeon).", "VASP, MS2 single point with band energies (20 atoms, 54 k-points, bands at 47 k-points): 9.0 min on 4 vCPUs (AMD EPYC).", "Together these used 86 vCPU-minutes."]}}